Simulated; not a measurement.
{"formula": "K4CdBr6", "space_group": "R-3c", "property": "orbital make-up of the electronic states", "method": {"name": "r²SCAN+rVV10, with Löwdin's projections of the states", "program": "our DFT code", "known_error": "In our tests on 61 crystals, our DFT code and VASP agreed within 0.05 eV on a centre and 1 point on a share nine times in ten, but another choice of orbitals often changes a share by 10 to 60% of itself, and typically moves a centre by 0.1 eV, or by 0.3 for an early metal's d and 0.7 for a metal's p."}, "notes": ["Our DFT code projects the states on free atoms' orbitals, made orthogonal by Löwdin's method, and our own script averages over energy, so counts and shares are approximate.", "A shell's centre is the mean energy of the middle 80% of its filled states, over all its element's atoms, and its marks are the means around their 10% and 90% points. Its count includes its share of the bonds, so a formally empty shell has one too.", "In our tests against measurement (in arXiv:1505.05245 and arXiv:2007.11150), r²SCAN put the d states of Zn and Cd 1.6 to 3.2 eV too high.", "Energies are from the valence-band top, and states are counted down to −17 eV. A shell may have gaps between its marks, so its centre is a mean and needn't be a level. Weight in a distant band can pull a mark far out, and the centre too.", "The shares of the highest filled and the lowest empty state are means over any states that are degenerate with them. Those within 0.3 eV can differ, since a flatter band nearby can outweigh that state.", "These states are calculated without spin–orbit coupling, which would split Br 4p.", "The remaining notes are on the crystal's structure and ground state.", "The gap of a halide in r²SCAN+rVV10 is typically 25 to 35% too narrow, by our tests."], "caution": "Some of these results are doubtful; see the notes after them.", "structure": {"cell": {"a": 12.6, "c": 15.493}, "sites": [["K", "6a", 0, 0, 0.25], ["K", "18e", 0.3823, 0, 0.25], ["Cd", "6b", 0, 0, 0], ["Br", "36f", 0.0344, 0.1955, 0.396]], "relaxed_in": "r²SCAN+rVV10", "starting_structure": "a calculated one from the Materials Cloud three-dimensional crystals database, as copied in the data set Massive Atomic Diversity"}, "values": {"filled_shells": {"K 3p": {"electrons_per_atom": 6.0, "centre_eV": -11.88, "lower_mark_eV": -12.0, "upper_mark_eV": -11.7}, "Cd 4d": {"electrons_per_atom": 10.0, "centre_eV": -6.88, "lower_mark_eV": -6.9, "upper_mark_eV": -6.8}, "Br 4p": {"electrons_per_atom": 5.7, "centre_eV": -0.99, "lower_mark_eV": -2.2, "upper_mark_eV": -0.2}}, "shares_within_0.3_eV_of_the_valence_band_top_percent": {"Br 4p": 97, "Cd 4d": 2, "the rest": 1}, "shares_within_0.3_eV_of_the_conduction_band_bottom_percent": {"Br 4p": 18, "the rest": 82}, "shares_of_the_highest_filled_state_percent": {"Br 4p": 96, "Cd 4d": 3, "the rest": 1}, "shares_of_the_lowest_empty_state_percent": {"Br 4p": 14, "the rest": 86}}, "ground_state": {"method": "r²SCAN+rVV10", "program": "our DFT code", "energy_above_hull_meV_per_atom": 0, "magnetic_order": "none"}, "notes_on_the_results": {"notes": ["The highest energy at which K 3p holds most of the states is −11.64 eV, and the next band begins 4.65 eV above that.", "The rest of the states lies in shells that aren't named, such as most elements' outer s, or in no orbital, as between the atoms. At the conduction-band bottom it is so large that the named shells are a poor description. Most metals' empty p shells aren't projected on, so their neighbours' counts and shares take in part of that weight."]}, "run_times": {"this_property": ["Our DFT code, r²SCAN+rVV10 single point with density of states (22 atoms, 3×3×3 k-mesh, 7×7×7 k-mesh for the density of states): 37 s on 16 vCPUs (AMD EPYC)."]}}